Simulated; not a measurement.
{"property": "core-level binding energies and their shifts (XPS)", "surface": "α-cristobalite SiO₂(101) with 4.9 single silanols per nm²", "species": "What this step leaves on the surface.", "step": "Oxidant's insertion, on α-cristobalite SiO₂(101) with 4.9 single silanols per nm²: first SiH₂Me₂ binds at O–H and loses H as H₂; and in this step O₃ enters the grafted atom's bond to H", "equation": "O–SiHMe₂* + O₃ → O–SiMe₂(OOOH)*", "notation": "A star marks what is bound to the surface. The atoms before a grafted atom count the surface's hydrogens that its ligands have taken, and it may be bonded to more. Me is methyl.", "molecules": ["SiH₂Me₂, dimethylsilane", "O₃, ozone"], "structure_from": "r²SCAN+rVV10 in our DFT code relaxed it, after a search with a learned potential. In that functional the step's energy is -4.09 eV, where a negative one is downhill. That doesn't show that the step occurs, and the product may have lower forms.", "series": ["Core levels after a step on α-cristobalite SiO₂(101) with 4.9 single silanols per nm²: first a precursor of Si binds at O–H and loses H as H₂; and in this step O₃ enters the grafted atom's bond to H, changing the rest of the precursor", "Core levels after a step on α-cristobalite SiO₂(101) with 4.9 single silanols per nm²: first SiH₂Me₂ binds at O–H and loses H as H₂; and in this step O₃ enters the grafted atom's bond to L, changing which ligand L reacts"], "slab": "The slab was cut from the bulk crystal, with two sheets of tetrahedra. Its lowest layers are held at the bulk's places, and their cut bonds are capped with H. Its top was annealed with the learned potential PET-MAD-S 1.6, and r²SCAN+rVV10 then chose among several forms. Here its cell has 67 O, 33 Si, 22 H and 2 C in all, on 1.63 nm², which makes 0.61 of the added species per nm².", "definition": "A binding energy is the energy that takes one electron out of that atom's core shell, with the other electrons relaxed and the nuclei held, as in the main line of an X-ray photoelectron spectrum (XPS). It counts from the clean face's vacuum level, with the substrate's own lines held where they are on the clean face, as spectra are aligned in practice. A measured spectrum counts from the sample's Fermi level, and so lies several eV lower, so it's the distances between the lines here, the substrate's included, that compare with one. A shift is this line less the other, so that a positive one is a higher binding energy. Its initial-state part is the change in the depth of the shell's Kohn–Sham level without a hole, and its final-state part is the rest, which is negative where the hole is better screened. Satellites, multiplets and vibrations are left out.", "method": "Plane-wave PAW DFT in VASP 6.6.1, in r²SCAN, HSE06 and PBEsol, all on that one structure, with a cutoff of 450 eV, real-space projectors, Gaussian smearing of 0.05 eV, the Γ point, and the Coulomb kernel cut off across the vacuum. The PAW files are O, Si_GW, H and C. Each energy is the difference of two self-consistent total energies, with and without the hole (ΔSCF). The hole is spherical and has no spin, and the rest of the core is frozen. The runs have no spin. The electron leaves the slab. Our own classical correction turns the thin slab, with a hole in every cell, into a thick solid with one hole. It treats the hole as a charge in a layered dielectric (after Komsa and Pasquarello, Phys. Rev. Lett. 110, 095505, 2013), whose permittivity is the slab's own answer to a field in r²SCAN. With a hole the bands' fillings are held, with few or no empty bands, so VASP's warnings of too few bands and of their order are expected. The energy is minimised until a step gains under 3 meV, or for at most 16 steps (twice, if those still gain over 30), in PBEsol from the ground state's orbitals, and then in each other functional from the last one's. That aims at the state which grows out of the ground state, though where the hole pulls an empty level down, electrons can drift into it. Charges are Bader's, from critic2, and count the hole's own. They're only a rough guide to a shift, since a hole makes its atom's basin swell, and the border between two atoms of one element moves easily. So a species' gain of Bader electrons overstates what the hole draws from the slab, most of all where its atom is bonded to the surface. A bond here is a distance within about 0.4 Å of the sum of two covalent radii. For H that is 0.3 Å, so a line's fragment may be named without an H that bridges to the surface.", "scale": "The calculation gives only differences, so each functional is made to match one measured line of each element, which no shift depends on: Si 2p3/2 at 107.1 eV in SiH4 gas (our estimate from the 107.3 eV that Ozaki et al., 2016 give for Si 2p, which we take for the doublet's centre); O 1s at 539.9 eV in H2O gas (as given by Ozaki et al., 2016); C 1s at 290.84 eV in CH4 gas (as given by Wang and Chong, 2025).", "known_errors": "Our lab check was on OH, water and small molecules on oxides, half of them on TiO₂. r²SCAN missed 14 measured shifts between two lines of one element in one sample by 0.30 eV on average, or 11% of their mean size (HSE06 by 0.31 eV and PBEsol by 0.29 eV), and by 1.1 at most, and had the right sign in 14 of the 14 of 0.2 eV or more. It missed 4 distances between lines of unlike elements by 0.34 eV on average, or 0.16% (HSE06 by 0.26 eV and PBEsol by 0.53 eV), and by 0.5 at most. That met our own marks. It had no case like this one, with such a species on this sort of substrate, so these values' errors may be larger. On the molecules by which we chose the PAW files, r²SCAN's shifts differed on average from those of all-electron PySCF, whose whole core relaxes, by 0.18 eV for Si (7%; 6 molecules; 0.11 eV in the final-state part alone), 0.03 eV for O (2%; 8 molecules; 0.05 eV in the final-state part alone) and 0.05 eV for C (1%; 10 molecules; 0.03 eV in the final-state part alone). In tests on a few insulators and semiconductors, a line moved by 0.03 eV on average and 0.16 at most with the holes twice as far apart, at the same coverage (21 holes, in PBEsol); by 0.03 eV on average and 0.10 at most with a thicker slab (9 holes, in PBEsol); by 0.01 eV on average and 0.08 at most with a finer k-mesh (15 holes, in PBEsol); by 0.03 eV on average and 0.13 at most with a cutoff of 600 eV and exact projectors (9 holes, in r²SCAN). Between our thin slabs of one compound, the distance of the substrate's own lines from each other varies by up to about 0.4 eV (0.7 in SrTiO₃). No shift of a surface species from a free molecule was checked against measurements, and such a one also has the error of the face's vacuum level. The lines are for this coverage, and include the field of the species in the other cells. In three PBEsol tests outside metals, a quarter of the coverage moved a line by 0.14 to 0.37 eV, or 14 to 27% of the species' change to the vacuum level. A line also depends on its structure: bonds 0.02 Å shorter moved one molecule's Hf 4f by 0.22 eV.", "substrate": {"about": "Its own lines are of a hole on one atom near the clean slab's middle, which is only 4 Å under its outermost atoms, moved by their initial-state shifts to the mean of that element's atoms there.", "binding_energy_eV": {"Si 2p3/2": {"r²SCAN": 108.64, "HSE06": 108.69, "PBEsol": 108.4}, "O 1s": {"r²SCAN": 537.97, "HSE06": 537.95, "PBEsol": 537.94}}, "electronic_permittivity_in_the_slab's_middle_in_r²SCAN": 2.2, "change_of_the_vacuum_level_from_the_clean_face's_in_r²SCAN_eV": 0.07}, "lines": [{"line": "Si 2p3/2", "atom": "Si1", "which_is": "Si in C2H7O3Si, bonded to O and 2 C, and to O of the surface", "atoms_like_it_with_itself": 1, "bond_lengths_ang": {"O": [1.68], "C": [1.84, 1.84], "surface O": [1.65]}, "height_over_the_clean_face's_outermost_heavy_atom_ang": 1.3, "binding_energy_eV": {"r²SCAN": 107.15, "HSE06": 107.21, "PBEsol": 107.02}, "shifts": [{"from": "the substrate's own line", "eV": {"r²SCAN": -1.49, "HSE06": -1.48, "PBEsol": -1.38}, "initial-state_part_in_r²SCAN_eV": -1.31, "final-state_part_in_r²SCAN_eV": -0.18}, {"from": "free SiH2Me2's Si bonded to 2 H and 2 C", "eV": {"r²SCAN": 0.87, "HSE06": 0.92, "PBEsol": 0.73}, "initial-state_part_in_r²SCAN_eV": 1.49, "final-state_part_in_r²SCAN_eV": -0.62}], "in_r²SCAN": {"bader_charge_without_and_with_the_hole_e": [2.99, 2.53], "species'_gain_of_bader_electrons_with_the_hole": 0.2, "correction_for_the_hole's_images_already_included_eV": 2.19}}, {"line": "O 1s", "atom": "O2", "which_is": "O in C2H7O3Si, bonded to H and O", "atoms_like_it_with_itself": 1, "bond_lengths_ang": {"H": [0.98], "O": [1.42]}, "hydrogen_bonds": ["accepted from O, 1.87 Å from the H", "donated to O, 1.86 Å from the H"], "height_over_the_clean_face's_outermost_heavy_atom_ang": 1.4, "doubt": "Its energy was slow to settle, probably as electrons drifted into a level that the hole pulls down. So every functional's value may include some or all of that transfer, and a measured line may be split, or lie higher. ", "binding_energy_eV": {"r²SCAN": 539.35, "HSE06": 539.46, "PBEsol": 539.3}, "shifts": [{"from": "the substrate's own line", "eV": {"r²SCAN": 1.38, "HSE06": 1.51, "PBEsol": 1.36}, "initial-state_part_in_r²SCAN_eV": 1.48, "final-state_part_in_r²SCAN_eV": -0.1}, {"from": "free O3's O bonded to O", "eV": {"r²SCAN": -2.4, "HSE06": -2.29, "PBEsol": -2.47}, "initial-state_part_in_r²SCAN_eV": -1.1, "final-state_part_in_r²SCAN_eV": -1.3}], "in_r²SCAN": {"bader_charge_without_and_with_the_hole_e": [-0.64, -0.4], "species'_gain_of_bader_electrons_with_the_hole": 0.11, "correction_for_the_hole's_images_already_included_eV": 2.22}}, {"line": "C 1s", "atom": "C3", "which_is": "C in C2H7O3Si, bonded to 3 H and Si", "atoms_like_it_with_itself": 2, "bond_lengths_ang": {"H": [1.09, 1.09, 1.09], "Si": [1.84]}, "height_over_the_clean_face's_outermost_heavy_atom_ang": 1.4, "binding_energy_eV": {"r²SCAN": 289.72, "HSE06": 289.76, "PBEsol": 289.74}, "shifts": [{"from": "free SiH2Me2's C bonded to 3 H and Si", "eV": {"r²SCAN": -0.43, "HSE06": -0.4, "PBEsol": -0.48}, "initial-state_part_in_r²SCAN_eV": 0.32, "final-state_part_in_r²SCAN_eV": -0.75}], "in_r²SCAN": {"bader_charge_without_and_with_the_hole_e": [-0.74, -1.43], "species'_gain_of_bader_electrons_with_the_hole": 0.08, "correction_for_the_hole's_images_already_included_eV": 2.2}}, {"line": "O 1s", "atom": "O4", "which_is": "O in C2H7O3Si, bonded to O and Si", "atoms_like_it_with_itself": 1, "bond_lengths_ang": {"O": [1.45], "Si": [1.68]}, "height_over_the_clean_face's_outermost_heavy_atom_ang": 2.1, "binding_energy_eV": {"r²SCAN": 538.45, "HSE06": 538.56, "PBEsol": 538.44}, "shifts": [{"from": "the substrate's own line", "eV": {"r²SCAN": 0.48, "HSE06": 0.61, "PBEsol": 0.5}, "initial-state_part_in_r²SCAN_eV": 0.83, "final-state_part_in_r²SCAN_eV": -0.35}, {"from": "free O3's O bonded to O", "eV": {"r²SCAN": -3.3, "HSE06": -3.19, "PBEsol": -3.34}, "initial-state_part_in_r²SCAN_eV": -1.75, "final-state_part_in_r²SCAN_eV": -1.55}], "in_r²SCAN": {"bader_charge_without_and_with_the_hole_e": [-0.81, -0.44], "species'_gain_of_bader_electrons_with_the_hole": 0.09, "correction_for_the_hole's_images_already_included_eV": 2.24}}, {"line": "O 1s", "atom": "O5", "which_is": "O in C2H7O3Si, bonded to 2 O", "atoms_like_it_with_itself": 1, "bond_lengths_ang": {"O": [1.42, 1.45]}, "height_over_the_clean_face's_outermost_heavy_atom_ang": 2.4, "doubt": "Its energy was slow to settle, probably as electrons drifted into a level that the hole pulls down. So every functional's value may include some or all of that transfer, and a measured line may be split, or lie higher. ", "binding_energy_eV": {"r²SCAN": 540.7, "HSE06": 540.84, "PBEsol": 540.7}, "shifts": [{"from": "the substrate's own line", "eV": {"r²SCAN": 2.72, "HSE06": 2.89, "PBEsol": 2.75}, "initial-state_part_in_r²SCAN_eV": 2.93, "final-state_part_in_r²SCAN_eV": -0.21}, {"from": "free O3's O bonded to 2 O", "eV": {"r²SCAN": -6.6, "HSE06": -6.69, "PBEsol": -6.55}, "initial-state_part_in_r²SCAN_eV": -4.67, "final-state_part_in_r²SCAN_eV": -1.93}], "in_r²SCAN": {"bader_charge_without_and_with_the_hole_e": [-0.04, 0.04], "species'_gain_of_bader_electrons_with_the_hole": 0.09, "correction_for_the_hole's_images_already_included_eV": 2.24}}, {"line": "O 1s", "atom": "O6", "which_is": "surface O bonded to Si, and to Si of the species", "atoms_like_it_with_itself": 1, "bond_lengths_ang": {"Si": [1.61], "species Si": [1.65]}, "height_over_the_clean_face's_outermost_heavy_atom_ang": -0.3, "binding_energy_eV": {"r²SCAN": 537.67, "HSE06": 537.64, "PBEsol": 537.64}, "shifts": [{"from": "the substrate's own line", "eV": {"r²SCAN": -0.3, "HSE06": -0.32, "PBEsol": -0.3}, "initial-state_part_in_r²SCAN_eV": -0.21, "final-state_part_in_r²SCAN_eV": -0.09}], "in_r²SCAN": {"bader_charge_without_and_with_the_hole_e": [-1.64, -0.92], "correction_for_the_hole's_images_already_included_eV": 2.07}}], "agreement_of_the_functionals": {"shifts_whose_sign_they_agree_on": 10, "shifts_whose_sign_they_disagree_on": 0, "their_mean_span": "0.13 eV, or 7% of the shifts' mean size"}, "clean_face's_top_atoms'_binding_energies_in_r²SCAN_eV": ["O bonded to H and Si, 0.3 Å deep: 538.52", "Si bonded to 4 O, 1.4 Å deep: 108.74", "O bonded to 2 Si, 1.3 Å deep: 538.13", "Si bonded to 4 O, 1.8 Å deep: 108.64", "O bonded to 2 Si, 1.9 Å deep: 538.04", "Si bonded to 4 O, 2.3 Å deep: 108.73", "O bonded to 2 Si, 2.9 Å deep: 537.98", "Si bonded to 4 O, 2.9 Å deep: 108.63"], "structure": {"about": "In Å, with z along the outward normal. The atoms with lines are numbered, and the rest of the species and the slab's nearest atoms follow.", "cell_ang": [[12.857, 0.0, 0.0], [-2.052, 12.692, 0.0], [0.0, 0.0, 22.0]], "atoms": ["Si1 0.00 0.00 0.00", "O2 2.16 2.45 0.09", "C3 -1.82 -0.27 0.14", "O4 0.22 1.43 0.85", "O5 1.62 1.67 1.15", "O6 0.44 0.30 -1.56", "H 2.65 1.77 -0.42", "H -2.13 -1.14 -0.44", "H -2.38 0.59 -0.23", "H -2.10 -0.44 1.18", "C 1.06 -1.36 0.66", "H 0.86 -1.54 1.72", "H 2.12 -1.13 0.55", "H 0.86 -2.29 0.12", "Si 0.35 -0.29 -3.05", "O 3.96 0.71 -1.22", "H 0.75 3.39 -0.71", "H 4.00 -0.25 -1.16", "O 0.93 0.81 -4.08", "O 1.23 -1.65 -3.16", "O -1.16 -0.73 -3.44", "O -3.66 -0.86 -2.61", "O 2.93 2.26 -3.04", "Si 4.24 1.38 -2.69", "O 0.11 3.94 -1.20", "O -2.47 1.48 -3.18", "H -2.11 3.50 -1.23", "O -3.03 3.51 -1.56", "O 0.07 -3.99 -2.60", "Si -2.62 -0.07 -3.59", "Si 1.72 2.23 -4.12", "O 4.30 -2.70 -1.61", "O -5.26 -2.56 -1.26"]}, "run_times": ["the ground state of a slab in VASP, in PBEsol and then r²SCAN and then HSE06, with its answer to a field (124 atoms): 1,272 s on 16 vCPUs (Intel Xeon).", "a core hole of a slab in VASP, in PBEsol and then r²SCAN and then HSE06, 6 runs (124 atoms): 590 to 884 s each on 16 vCPUs (AMD EPYC, Intel Xeon)."]}